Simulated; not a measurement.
{"formula": "Sm2SnS5", "space_group": "Pbam", "property": "lattice thermal conductivity", "of": {"temperature_K": 300}, "method": {"name": "the phonons' Boltzmann equation with three-phonon, four-phonon and isotope scattering, and wave-like tunnelling between branches, on forces from r²SCAN", "program": "Our DFT code, phono3py 4.13 and FourPhonon 1.3, with our own scripts for the force constants", "known_error": "In our test of r²SCAN near 300 K on 44 crystals that are bonded in three dimensions, it lay typically 13% above single crystals' measured values and 50% above polycrystals', and one in ten was off by a factor of 2."}, "notes": ["The crystal is taken as perfectly ordered, and any mixing of its elements on one kind of site, as in a solid solution, would usually lower the conductivity, and greatly if their masses differ widely.", "The conductivity is a mean over directions, for the perfect lattice as it is at 0 K, whether or not that survives to this temperature.", "The force constants were fitted to the forces in 86 randomly displaced supercells, with Born charges found by perturbation theory in our DFT code with r²SCAN.", "The strongest bonds set the cubic forces' share, which says little of a loosely held atom.", "The carriers' medians are weighted by the heat that each mode carries, and that of the free path needn't be the product of the other two. These medians follow whichever modes still carry the heat, so more scattering can raise them.", "Branches are counted from the lowest at each wavevector.", "The phonons' mesh has 455 wavevectors, and a listed mode's share of the heat is that of all its equivalent wavevectors together. The modes nearest Γ also stand for the longer waves that the mesh misses, so their shares, and those of the lowest frequencies, depend on the mesh.", "Tunnelling between branches is in the conductivity, and is left out of the shares of the heat and of the medians.", "The 4f levels of Sm, which scatter phonons and hold heat in a real crystal, are left out.", "Wavevectors q are in the reciprocal axes of the conventional cell.", "Our tests of these vibrations against measurement had no crystal with a partly filled 4f shell in the core.", "The values leave out spin–orbit coupling.", "The remaining notes are on the crystal's structure and ground state.", "Sm is calculated as trivalent, with its 4f electrons held in the core, so their moment and levels are left out. Its PAW file is pslibrary's, regenerated with an added f projector that was set by agreement with VASP.", "Sm's empty 4f level may really lie below the conduction band, and narrow the gap.", "The ground state's values with spin–orbit coupling are our DFT code's without it, plus the changes that VASP finds in r²SCAN, since our DFT code can't add it with our PAW files that hold 4f electrons in the core."], "caution": "The crystal's structure or ground state is in some doubt; see the notes after the results.", "structure": {"cell": {"a": 7.835, "b": 11.414, "c": 3.867}, "sites": [["Sm", "4g", 0.0356, 0.327, 0], ["Sn", "2b", 0, 0, 0.5], ["S", "2d", 0, 0.5, 0.5], ["S", "4g", 0.1711, 0.0912, 0], ["S", "4h", 0.1709, 0.8057, 0.5]], "relaxed_in": "r²SCAN", "starting_structure": "a calculated one from the Materials Project"}, "values": {"conductivity_W_per_m_K": 3.4, "conductivity_by_axis_W_per_m_K": {"a": 2.4, "b": 3.2, "c": 4.6}, "isotopically_pure_conductivity_W_per_m_K": 3.5, "conductivity_in_100_nm_grains_W_per_m_K": 2.5, "conductivity_by_axis_within_one_100_nm_grain_W_per_m_K": {"a": 1.7, "b": 2.3, "c": 3.4}, "frequency_below_which_heat_is_carried_in_100_nm_grains_cm-1": {"50%": 75, "90%": 155}, "percent_of_heat_by_the_lowest_three_branches_in_100_nm_grains": 38, "lattice_thermal_diffusivity_mm2_per_s": 1.9, "isochoric_heat_capacity_MJ_per_m3_K": 1.77, "heat_carriers": {"median_free_path_nm": 21, "median_speed_km_per_s": 2.3, "median_lifetime_ps": 8.5, "percent_of_heat_capacity_that_carries_half_the_heat": 1.4}, "frequency_below_which_heat_is_carried_cm-1": {"50%": 60, "90%": 140}, "percent_of_heat_by_frequency_cm-1": {"0 to 25": 13, "25 to 50": 30, "50 to 75": 19, "75 to 100": 13, "100 to 125": 11, "125 to 150": 6, "150 to 175": 2, "175 to 200": 1, "200 to 225": 1, "over 225": 4}, "percent_of_heat_by_branch": {"1": 17, "2": 17, "3": 17, "4": 5, "5": 5, "6": 3, "7 to 48": 36}, "modes_that_carry_the_most_heat": [{"branch": 3, "at": "q = (0, 0, 1/13)", "equivalent_wavevectors": 2, "frequency_cm-1": 36, "speed_km_per_s": 5.3, "lifetime_ps": 59, "percent_of_heat": 5.6}, {"branch": 3, "at": "q = (0, 1/5, 0)", "equivalent_wavevectors": 2, "frequency_cm-1": 28, "speed_km_per_s": 4.3, "lifetime_ps": 47, "percent_of_heat": 2.5}, {"branch": 2, "at": "q = (0, 1/5, 0)", "equivalent_wavevectors": 2, "frequency_cm-1": 19, "speed_km_per_s": 3.2, "lifetime_ps": 64, "percent_of_heat": 1.8}, {"branch": 2, "at": "q = (0, 0, 1/13)", "equivalent_wavevectors": 2, "frequency_cm-1": 21, "speed_km_per_s": 3.1, "lifetime_ps": 49, "percent_of_heat": 1.6}, {"branch": 1, "at": "q = (1/7, 1/5, 1/13)", "equivalent_wavevectors": 8, "frequency_cm-1": 28, "speed_km_per_s": 2.5, "lifetime_ps": 29, "percent_of_heat": 1.6}, {"branch": 2, "at": "q = (0, 1/5, 1/13)", "equivalent_wavevectors": 4, "frequency_cm-1": 24, "speed_km_per_s": 2.5, "lifetime_ps": 47, "percent_of_heat": 1.6}, {"branch": 3, "at": "q = (1/7, 0, 1/13)", "equivalent_wavevectors": 4, "frequency_cm-1": 45, "speed_km_per_s": 4.7, "lifetime_ps": 13, "percent_of_heat": 1.6}, {"branch": 3, "at": "q = (1/7, 0, 0)", "equivalent_wavevectors": 2, "frequency_cm-1": 28, "speed_km_per_s": 4.5, "lifetime_ps": 25, "percent_of_heat": 1.5}], "heat_capacity_weighted_anharmonic_linewidth_percent_of_frequency": 1.9, "cubic_forces_at_classical_thermal_displacements_percent_of_harmonic": 17, "four_phonon_percent_of_heat_carrying_phonons_scattering": 4, "tunnelling_percent_of_conductivity": 6}, "ground_state": {"method": "r²SCAN", "program": "our DFT code", "energy_above_hull_meV_per_atom": 0, "magnetic_order_without_4f_moments": "none"}, "notes_on_the_results": {"notes": ["The conductivity would be 4% higher without four-phonon scattering, and 1% lower in the relaxation-time approximation.", "Our own correction for the longest sound waves, which phono3py's mesh samples poorly, gives 12% of the conductivity.", "The grains' walls are taken to scatter every phonon. The conductivity in grains includes 0.21 W/(m K) of tunnelling, which was calculated again with the walls' scattering added to the modes' widths. The values by axis within one grain include tunnelling.", "Tunnelling isn't calculated again for the mean values without four-phonon scattering and with one isotope of each element, but is held at 0.21 W/(m K).", "By the fitted force constants, the lowest optical mode at Γ is 54 cm⁻¹, moving the atoms mostly along a, with 89% of its kinetic energy on Sm and 11% on S; and the lowest mode of the waves that double the cell, at q = (0, 1/2, 0), is 34 cm⁻¹, moving the atoms mostly along a, with 63% of its kinetic energy on Sm, 21% on S and 15% on Sn. Under 40 cm⁻¹ the fit can be off by tens of cm⁻¹, and can hide a weak instability. A mode can be low because its atoms are heavy, so these shares needn't show which atom is held most loosely.", "A separate calculation of its harmonic spectrum, by frozen waves, found no imaginary mode at its own wavevectors.", "The remaining notes are on the crystal's structure and ground state.", "The ground state's band edges weren't searched for again with spin–orbit coupling, so its gap with that may be too wide.", "In r²SCAN, a gap as narrow as this crystal's is often half the real one, or less."]}, "run_times": {"this_property": ["Drawing of randomly displaced supercells: 2 s on 4 vCPUs (AMD EPYC).", "Our DFT code, r²SCAN single point, 90 runs: from 16 s (48 atoms, 18 k-points) to 91 s (80 atoms, 30 k-points) on 16 vCPUs, summing to 49 min.", "Our DFT code, r²SCAN DFPT permittivity and Born charges with their ground state (16 atoms, 120 k-points, 1,600-point k-mesh for the field's response in a reduced basis): 7.8 min on 16 vCPUs (AMD EPYC).", "phono3py and FourPhonon, phonon Boltzmann transport with three-phonon scattering and randomly sampled four-phonon processes, after a fit of force constants to given forces (16 atoms, 455 three-phonon q-points): 3.3 min on 16 vCPUs (AMD EPYC).", "Together these used 16 vCPU-hours."]}}